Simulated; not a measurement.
{"formula": "Si7C", "space_group": "P-43m", "property": "relaxed structure and formation energy", "method": {"name": "r²SCAN", "program": "dft", "known_error": "On alloys and other crystals with few anions or none in our tests, it missed measured formation enthalpies by 0.05 eV per atom and volumes by 1.5% on average. Its competing phases and elements may have used one too. Put on one zero, their energies agreed within 0.13 meV per atom in nine of ten, but about one magnetic run in fifty ended in another state."}, "notes": ["A learned potential took the relaxation's first steps, and DFT finished it. No distortion of lower symmetry was looked for, except any that an order of spins or orbitals brings, so the crystal may be unstable against one.", "The hull is built from a list of measured and predicted phases of these elements, in the same method. Most of those were relaxed by a learned potential and then loosely by DFT, which in a few left the potential's cell as it was.", "The states at the Fermi level are averaged over about 0.1 eV.", "A label such as Si1 counts that element's sites, in the structure's order.", "The formation energy is relative to diamond Si and graphite.", "Our list of phases has no other structure of this formula, so none was compared."], "values": {"formation_energy_eV_per_atom": 0.186, "energy_above_hull_meV_per_atom": 261, "cohesive_energy_eV_per_atom": 4.85, "band_gap_eV": 0.0, "states_at_fermi_level_per_eV_per_atom": 0.02, "unenhanced_sommerfeld_coefficient_mJ_per_K2_per_mol_of_atoms": 0.06, "density_g_per_cm3": 2.5, "volume_Å3_per_atom": 17.3, "magnetic_order": "none", "dimensions_of_bonding": 3, "is_polar": false, "nearest_neighbours_Å": {"Si–C": 2.01, "Si–Si": 2.32}, "neighbours": {"Si1": "4 Si at 2.32 Å [tetrahedron, angles 104 to 120°]", "Si2": "1 C at 2.01 Å and 3 Si at 2.32 Å", "C": "4 Si at 2.01 Å [CSi₄ tetrahedron]"}, "lowest_mixture_of_other_formulas": [{"formula": "Si", "share_of_atoms": 0.75}, {"formula": "SiC", "space_group": "P6_3mc", "share_of_atoms": 0.25, "formation_energy_eV_per_atom": -0.3, "structure_is_from": "the Materials Project"}], "energy_above_that_mixture_meV_per_atom": 261}, "structure": {"cell": {"a": 5.172}, "sites": [["Si", "3c", 0, 0.5, 0.5], ["Si", "4e", 0.2249, 0.2249, 0.2249], ["C", "1a", 0, 0, 0]], "relaxed_in": "r²SCAN", "before_relaxation": {"source": "an ordered model of a disordered alloy, made by putting other elements into a structure from the Materials Project or the Crystallography Open Database and relaxing it with the learned potential PET-OMat", "space_group": "P-43m", "cell": {"a": 5.195}, "sites": [["Si", "3c", 0, 0.5, 0.5], ["Si", "4e", 0.224, 0.224, 0.224], ["C", "1a", 0, 0, 0]]}}, "notes_on_the_results": {"notes": ["No moments survive from a start with parallel spins.", "It has no gap, as the valence and conduction bands overlap, by at least 0.24 eV."]}, "run_times": {"relaxation_and_ground_state": ["The learned potential PET-MAD, first guess at the structure, which DFT may not use (8 atoms): 11 s on 4 vCPUs (AMD EPYC).", "r²SCAN single point, 4 runs (8 atoms): from 5 s (686 k-points) to 7 s (5×5×5 k-mesh, spin-polarised) on 4 vCPUs (AMD EPYC), summing to 22 s.", "r²SCAN relaxation, 2 runs (8 atoms): 8 s (128 k-points, 5 steps) and 8 s (7×7×7 k-mesh, 4 steps) on 4 vCPUs (AMD EPYC).", "r²SCAN single point with band energies, 2 runs (8 atoms, 500 k-points): 5 s (bands at 4 k-points) and 8 s (bands at 78 k-points) on 4 vCPUs (AMD EPYC).", "r²SCAN single point with band energies (8 atoms, 500 k-points, bands at 204 k-points): 8 s on 16 vCPUs (AMD EPYC).", "Together these used 6.3 vCPU-minutes."]}}